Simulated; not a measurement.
{"compound": "Ti2(hmds)2(C3H9NSi)2(NMe2)2", "formula": "C22H66N6Si6Ti2", "g_per_mol": 679.1, "ligands_with_charges_guessed_from_their_bond_lengths": {"hmds": "C[Si](C)(C)[N-][Si](C)(C)C, bound by 1 N", "C3H9NSi": "C[Si](C)(C)[N-2], bound by 1 N to 2 metal atoms", "NMe2": "C[N-]C, bound by 1 N"}, "crystal": "The start is a measured structure (at 173 K, Yu et al., 2009, doi:10.1021/om900070k; COD 4069188). As it's used here, it's in C2/c and is made of molecules, with 2 C22H66N6Si6Ti2 in a primitive cell.", "method": "Plane-wave PAW DFT in VASP 6.6.1, at 520 eV, without spin–orbit coupling. rev-vdW-DF2 relaxed the crystal, with its cell and in its starting symmetry unless a mode at Γ proved clearly unstable, and the free molecule. r²SCAN-D4, r²SCAN+rVV10 and, in all but the dearest crystals, PBE0-D4 are single points on those structures. The compound is taken to stay this crystal and to evaporate whole: melting, other crystal forms, the loss of a ligand and decomposition weren't calculated, so a value doesn't show that it can be sublimed. Each molecule is in a cube that keeps it over 9 Å from its images, with a dipole correction. The crystal's k-mesh is 2×2×1 for its energies, in a primitive cell of 9.1×11.9×19.0 Å, and repeats over at least 10.5 Å for its relaxation. PBE0's exact exchange is cut off at 7 Å in both phases. No other size of molecule was tried in the vapour. Its vibrations weren't calculated, so it has no vapour pressure, and the crystal's stability is untested.", "known_errors": ["In a check against measurements, rev-vdW-DF2 met our marks for enthalpies and temperatures, but missed our mark for changes between like compounds. They're mostly halides, carbonyls, cyclopentadienyls and β-diketonates, with no amide or alkoxide. Some vibrations, single points and gases' shapes were redone after its first scores.", "On 69 measured crystals the enthalpy's mean error was 13% in rev-vdW-DF2, 13% in r²SCAN-D4, 19% in r²SCAN+rVV10 and 11% in PBE0-D4, with biases of +8%, +3%, +17% and +3%. Part of that is the measurements', as two of one compound differ by 13% on average, in the 39 that have several. In rev-vdW-DF2 the change between 92 like pairs was off by 14 kJ/mol (81% of its mean size), with the right sign in 40 of the 53 changes of 10 kJ/mol or more.", "On 29, the kelvins at which a measured pressure is reached were off by 8%, 12%, 8% and 12%, in that order of methods, and the pressures by a mean 1.0, 1.6, 1.0 and 1.7 powers of ten. For the 16 metal-organics, hypothetical packings included, log10 of the calculated pressure over the measured one averaged +1.2, +1.9, +0.1 and +2.4, and 9 M(acac)3's entropies of sublimation were 12 to 20% too high, which r²SCAN+rVV10's high enthalpies offset.", "Hypothetical packings were off by 24% in 25 enthalpies and 15% in 6 temperatures, in rev-vdW-DF2. The worst temperature, ZrBr4's, was off by -44%.", "A second DFT program, our DFT code, repeated 44 early crystals' static energies on the same structures. It differed by a mean 1.5% in r²SCAN+rVV10, but was always lower in rev-vdW-DF2: by 4 to 7% for compounds with carbon, and by up to 18% for halides.", "In small crystals, 680 eV (six tested) or finer grids (five) moved the static energies by 0.6% at most. Another 3 Å on the least vacuum and the mesh's least repeat (eleven) moved them by up to 0.3%, or 2% in SbI3. A larger cell for the vibrations moved six crystals' entropies by up to 1.6%, and their lowest optical modes by up to 7%, but in 39 whose first cell had forces of over 0.04 eV/Å it moved the entropy by up to 6%, and in 17 of those a low mode by 10 to 58%. ", "For a random 30 early molecules of over 35 atoms, a longer search of the gas's shapes, from another seed, gained at most 0.6 kJ/mol (0.3% of the static energy). "], "spin": {"net_unpaired_electrons": "0", "about": "The lowest that was found in r²SCAN, for the molecule in its starting shape. It's held in both phases, with the crystal's molecules parallel. The others may differ in a metal's own spin, and so needn't be a ladder of couplings. The monomer's spin was chosen separately.", "others_in_kJ_per_mol_above_it": {"2": 229, "4": 569, "6": 989}}, "sublimation": [{"change": "Ti2(hmds)2(C3H9NSi)2(NMe2)2, crystal → Ti2(hmds)2(C3H9NSi)2(NMe2)2, gas", "static_energy_kJ_per_mol": {"rev-vdW-DF2": 176.6, "r²SCAN-D4": 156.3, "r²SCAN+rVV10": 180.8, "PBE0-D4": 145.7, "range": "35.1 kJ/mol, 21% of their mean size"}, "enthalpy_at_298_K_kJ_per_mol_guessed_as_2RT_less": {"rev-vdW-DF2": 171.6, "r²SCAN-D4": 151.3, "r²SCAN+rVV10": 175.9, "PBE0-D4": 140.8, "range": "35.1 kJ/mol, 22% of their mean size"}}, {"change": "1/2 Ti2(hmds)2(C3H9NSi)2(NMe2)2, crystal → TiC11H33N3Si3 (the monomer), gas", "static_energy_kJ_per_mol": {"rev-vdW-DF2": 247.6, "r²SCAN-D4": 243.8, "r²SCAN+rVV10": 260.7, "PBE0-D4": 242.0, "range": "18.7 kJ/mol, 8% of their mean size"}, "enthalpy_at_298_K_kJ_per_mol_guessed_as_2RT_less": {"rev-vdW-DF2": 242.6, "r²SCAN-D4": 238.8, "r²SCAN+rVV10": 255.8, "PBE0-D4": 237.0, "range": "18.8 kJ/mol, 8% of their mean size"}}], "parts_of_the_first_static_energy_kJ_per_mol": {"parting_the_rigid_molecules_in_rev-vdW-DF2": 181.6, "their_relaxing_in_the_gas_in_rev-vdW-DF2": -5.0, "the_D4_term_of_r²SCAN-D4": 114.8, "the_D4_term_of_PBE0-D4": 175.7}, "in_rev-vdW-DF2": {"mean_bonds_Å": {"measured": {"Ti–N": 1.937, "Ti to Ti (bridged, and perhaps no bond)": 2.831}, "relaxed_crystal": {"Ti–N": 1.937, "Ti to Ti (bridged, and perhaps no bond)": 2.824}, "gas": {"Ti–N": 1.939, "Ti to Ti (bridged, and perhaps no bond)": 2.829}}, "crystal": {"density_g_per_cm3": 1.188, "short_contacts_between_molecules_Å": {"H···H": 2.22, "C···H": 2.9, "C···C": 3.72}, "space_group": "C2/c", "hall_symbol": "-C 2yc", "cell_Å_and_degrees": [22.109, 9.06, 18.989, 90.0, 93.468, 90.0], "fractional_sites": "Ti 0.8033 0.8321 0.5161; Si 0.9121 0.6339 0.6025; Si 0.8966 0.9565 0.6352; Si 0.6885 0.8578 0.6276; N 0.8131 0.0001 0.4564; N 0.8733 0.8010 0.5843; N 0.7229 0.8248 0.5481; C 0.8695 0.0778 0.4475; C 0.7619 0.0702 0.4185; C 0.9968 0.6613 0.6142; C 0.9015 0.4934 0.5299; C 0.8879 0.5427 0.6858; C 0.8366 0.1043 0.6299; C 0.9106 0.9136 0.7322; C 0.9692 0.0431 0.6077; C 0.6769 0.0633 0.6380; C 0.7365 0.7800 0.7041; C 0.6121 0.7654 0.6314; H 0.8760 0.0975 0.3908; H 0.9082 0.0128 0.4692; H 0.8705 0.1876 0.4736; H 0.7510 0.1789 0.4417; H 0.7213 0.0006 0.4195; H 0.7714 0.0907 0.3626; H 0.5153 0.2090 0.5665; H 0.5181 0.0520 0.6231; H 0.5113 0.2315 0.6594; H 0.8539 0.4723 0.5128; H 0.9217 0.3886 0.5498; H 0.9255 0.5252 0.4831; H 0.8994 0.6087 0.7334; H 0.9115 0.4355 0.6923; H 0.8388 0.5211 0.6839; H 0.8195 0.1312 0.5757; H 0.7976 0.0749 0.6605; H 0.8565 0.2061 0.6535; H 0.8705 0.8687 0.7563; H 0.9234 0.0173 0.7598; H 0.9481 0.8352 0.7425; H 0.9801 0.1380 0.6428; H 0.9663 0.0852 0.5532; H 0.5079 0.4668 0.6131; H 0.7019 0.1256 0.5995; H 0.6924 0.1016 0.6912; H 0.6287 0.0923 0.6296; H 0.7390 0.6588 0.6997; H 0.7162 0.8062 0.7544; H 0.7831 0.8231 0.7066; H 0.5832 0.7749 0.5822; H 0.5876 0.8180 0.6739; H 0.6169 0.6474 0.6440"}, "gas": {"Ti2(hmds)2(C3H9NSi)2(NMe2)2": {"search": "The learned potential OrbMol-v2 relaxed 40 shaken starts, with any groups turned, and no other isomer tried. DFT relaxed the shape that it has in the crystal's start, and the potential's lowest. They ended within 0.3 kJ/mol.", "ligand_atoms_at_bonding_distance": "Ti has 4 N (×2)", "dipole_D": 0.0, "structure_Å": "Ti -1.138 0.225 0.808; Ti 1.138 -0.225 -0.808; Si -2.480 3.223 0.224; Si -2.562 2.080 2.995; Si 2.480 -3.223 -0.224; Si 2.562 -2.080 -2.995; Si 1.915 0.892 2.155; Si -1.915 -0.892 -2.155; N -2.003 -1.340 1.518; N 2.003 1.340 -1.518; N -2.109 1.871 1.298; N 2.109 -1.871 -1.298; N 0.755 0.147 1.063; N -0.755 -0.147 -1.063; C -3.396 -1.392 1.920; C -1.333 -2.603 1.762; C 3.396 1.392 -1.920; C 1.333 2.603 -1.762; C -4.182 3.970 0.566; C -2.560 2.727 -1.588; C -1.198 4.598 0.379; C -1.605 0.902 4.113; C -2.187 3.808 3.664; C -4.403 1.781 3.306; C 4.182 -3.970 -0.566; C 2.560 -2.727 1.588; C 1.198 -4.598 -0.379; C 1.605 -0.902 -4.113; C 2.187 -3.808 -3.664; C 4.403 -1.781 -3.306; C 1.927 -0.011 3.815; C 1.510 2.711 2.411; C 3.677 0.837 1.477; C -1.927 0.011 -3.815; C -1.510 -2.711 -2.411; C -3.677 -0.837 -1.477; H -3.915 -2.247 1.441; H -3.926 -0.474 1.632; H -3.498 -1.525 3.019; H -1.344 -2.866 2.842; H -0.288 -2.560 1.435; H -1.835 -3.433 1.220; H 3.915 2.247 -1.441; H 3.926 0.474 -1.632; H 3.498 1.525 -3.019; H 1.344 2.866 -2.842; H 0.288 2.560 -1.435; H 1.835 3.433 -1.220; H -4.982 3.231 0.394; H -4.340 4.796 -0.149; H -4.311 4.381 1.577; H -1.692 2.152 -1.934; H -2.623 3.647 -2.193; H -3.463 2.133 -1.799; H -1.205 5.069 1.372; H -1.407 5.383 -0.368; H -0.180 4.225 0.196; H -1.573 -0.136 3.748; H -0.572 1.245 4.270; H -2.098 0.893 5.101; H -1.129 4.088 3.552; H -2.414 3.802 4.744; H -2.797 4.600 3.206; H -4.673 2.224 4.280; H -4.649 0.711 3.355; H -5.046 2.242 2.543; H 4.982 -3.231 -0.394; H 4.340 -4.796 0.149; H 4.311 -4.381 -1.577; H 1.692 -2.152 1.934; H 2.623 -3.647 2.193; H 3.463 -2.133 1.799; H 1.205 -5.069 -1.372; H 1.407 -5.383 0.368; H 0.180 -4.225 -0.196; H 1.573 0.136 -3.748; H 0.572 -1.245 -4.270; H 2.098 -0.893 -5.101; H 1.129 -4.088 -3.552; H 2.414 -3.802 -4.744; H 2.797 -4.600 -3.206; H 4.673 -2.224 -4.280; H 4.649 -0.711 -3.355; H 5.046 -2.242 -2.543; H 0.940 -0.408 4.092; H 2.251 0.677 4.614; H 2.633 -0.855 3.797; H 1.589 3.258 1.458; H 2.223 3.164 3.121; H 0.494 2.865 2.800; H 3.921 -0.108 0.965; H 4.387 0.950 2.314; H 3.860 1.661 0.772; H -0.940 0.408 -4.092; H -2.251 -0.677 -4.614; H -2.633 0.855 -3.797; H -1.589 -3.258 -1.458; H -2.223 -3.164 -3.121; H -0.494 -2.865 -2.800; H -3.921 0.108 -0.965; H -4.387 -0.950 -2.314; H -3.860 -1.661 -0.772"}, "TiC11H33N3Si3 (the monomer)": {"search": "The learned potential OrbMol-v2 relaxed 40 shaken starts, with its groups turned and its ligands swung about the metal. DFT relaxed the shape that it has in the crystal's start, and the potential's lowest. The second ended lower, by 1.6 kJ/mol.", "net_unpaired_electrons": 0, "ligand_atoms_at_bonding_distance": "Ti has 3 N", "dipole_D": 3.86, "structure_Å": "Ti 0.814 -0.033 -0.733; Si -1.536 2.310 -1.555; Si -1.162 -1.528 1.480; Si 1.625 -0.106 1.928; N -0.257 1.170 -1.348; N 1.270 -1.277 -2.122; N 0.341 -0.793 1.027; C 0.932 -1.224 -3.533; C 1.883 -2.545 -1.755; C -3.180 1.406 -1.754; C -1.233 3.356 -3.093; C -1.635 3.452 -0.056; C -0.864 -2.865 2.775; C -1.913 -2.296 -0.063; C -2.359 -0.258 2.190; C 2.654 0.815 0.554; C 1.109 1.190 3.183; C 2.792 -1.350 2.711; H 1.835 -1.338 -4.166; H 0.455 -0.264 -3.769; H 0.236 -2.044 -3.809; H 1.220 -3.401 -1.996; H 2.094 -2.584 -0.674; H 2.837 -2.706 -2.298; H -3.145 0.717 -2.613; H -4.007 2.116 -1.923; H -3.423 0.812 -0.858; H -0.278 3.900 -3.017; H -2.035 4.098 -3.241; H -1.186 2.724 -3.994; H -1.811 2.878 0.868; H -2.451 4.187 -0.158; H -0.694 4.012 0.071; H -0.153 -3.623 2.407; H -1.802 -3.381 3.037; H -0.451 -2.440 3.705; H -2.062 -1.536 -0.849; H -2.894 -2.753 0.150; H -1.258 -3.082 -0.475; H -1.967 0.193 3.116; H -3.333 -0.717 2.428; H -2.535 0.556 1.470; H 3.227 0.154 -0.127; H 2.120 1.600 -0.041; H 3.414 1.408 1.086; H 0.519 0.729 3.992; H 0.482 1.963 2.712; H 1.980 1.681 3.646; H 3.657 -0.858 3.184; H 3.168 -2.068 1.966; H 2.267 -1.926 3.490"}}}, "run_times": ["r²SCAN single point on a molecule, to choose its spin, in VASP, 5 runs (102 atoms): 132 to 344 s each on 32 vCPUs (AMD EPYC, Intel Xeon).", "rev-vdW-DF2 relaxation of a crystal and its cell in VASP (204 atoms): 1,067 s on 32 vCPUs (AMD EPYC).", "single points on a crystal, up to r²SCAN+rVV10, in VASP (204 atoms): 1,884 s on 32 vCPUs (AMD EPYC).", "single points on a crystal, up to PBE0, in VASP (204 atoms): 24,176 s on 32 vCPUs (AMD EPYC).", "rev-vdW-DF2 single point on a molecule in its crystal's shape, in VASP (102 atoms): 252 s on 32 vCPUs (AMD EPYC).", "a search of a molecule's shapes, with the learned potential OrbMol-v2, 3 runs (51 to 102 atoms): 261 to 675 s each on 8 vCPUs (AMD EPYC, Intel Xeon).", "rev-vdW-DF2 relaxation of a molecule in VASP, 2 runs (102 atoms): 1,110 to 2,516 s each on 32 vCPUs (AMD EPYC).", "single points on a molecule, up to r²SCAN+rVV10, in VASP (102 atoms): 910 s on 32 vCPUs (AMD EPYC).", "single points on a molecule, up to PBE0, in VASP (102 atoms): 2,220 s on 32 vCPUs (AMD EPYC).", "r²SCAN single point on a molecule, to choose its spin, in VASP, 2 runs (51 atoms): 126 to 161 s each on 16 vCPUs (AMD EPYC).", "rev-vdW-DF2 relaxation of a molecule in VASP, 2 runs (51 atoms): 1,154 to 2,655 s each on 16 vCPUs (AMD EPYC, Intel Xeon).", "single points on a molecule, up to r²SCAN+rVV10, in VASP (51 atoms): 715 s on 16 vCPUs (AMD EPYC).", "single points on a molecule, up to PBE0, in VASP (51 atoms): 761 s on 16 vCPUs (AMD EPYC)."]}